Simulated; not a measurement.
{"formula": "Nb5AlP2", "space_group": "I4/mcm", "property": "optical response and colour of a metal", "method": {"name": "r²SCAN", "program": "dft", "known_error": "In our tests on 21 metals, its reflectance near 633 nm missed the measured one by 4 percentage points in the median, but by 19 to 28 in copper, TiN and AuAl₂, and in an earlier test by 38 in VN."}, "notes": ["The spectrum is that of independent particles, without local fields or spin–orbit coupling. The free electrons' damping isn't calculated, but taken as 0.1 eV. The transitions between bands are smeared by 0.1 eV, and their lifetimes, which would smooth peaks and dips, are left out.", "A reflectance is a flat surface's at normal incidence, and the colour is that of its mirror reflection in daylight. They and ε are means over polarisations. The film is free-standing and has that mean ε, and the sunlight is AM1.5G. The sphere is far smaller than the wavelength, and a value for a range is a mean over photon energy.", "The lowest plasmon is taken as the first energy at which ε₁ rises through zero with an ε₂ under 2, or under 5 if that zero is sharp. The strongest peak of energy loss can lie far higher. Over 8 eV ε₁ often grazes zero, so the plasmon can be many eV wide, and another zero could have counted. Its energy hasn't been tested against measurement."], "structure": {"cell": {"a": 6.629, "c": 11.722}, "sites": [["Nb", "4c", 0, 0, 0], ["Nb", "16l", 0.1591, 0.6591, 0.1434], ["Al", "4a", 0, 0, 0.25], ["P", "8h", 0.3624, 0.8624, 0]], "relaxed_in": "r²SCAN", "starting_structure": "a guess, made by putting other elements into another crystal's structure, and relaxing or resizing it with learned potentials"}, "values": {"unscreened_plasma_energy_of_free_electrons_eV": 4.01, "least_unscreened_plasma_energy_over_polarisations_eV": 3.86, "polarisation_of_plasmon_and_onset": "along c", "lowest_plasmon_eV": 20.53, "interband_onset_eV": null, "reflectance_percent": {"450 nm": 49, "550 nm": 54, "633 nm": 57, "650 nm": 57}, "permittivity_at_633_nm": {"ε1": 0.44, "ε2": 24}, "interband_ε2": {"0.5 eV": 75, "0.75 eV": 47, "1 eV": 31, "1.25 eV": 28, "1.5 eV": 26, "2 eV": 24, "3 eV": 15, "5 eV": 11}, "colour_CIELAB": {"L*": 79, "a*": 0, "b*": 5, "C*": 5}, "sunlight_absorbed_by_an_opaque_piece_percent": 42, "daylight_through_a_10_nm_film_percent": 21, "width_of_hyperbolic_range_eV": 0.0, "absorption_of_a_small_sphere_in_water_um2_per_um3": {"400 to 700 nm": 13, "700 to 1350 nm": 4.9}, "mean_interband_ε2_from_800_to_2500_nm": 38}, "ground_state": {"method": "r²SCAN", "program": "dft", "energy_above_hull_meV_per_atom": 17, "magnetic_order": "none"}, "notes_on_the_results": {"notes": ["The free electrons' plasma energy is 4.01 eV (3.9 across c and 4.3 along c). The plasmon is given for light polarised along c, where the crystal conducts best. That polarisation's ε₁ first rises through zero at 2.78 eV, but with an ε₂ of 14 that is too damped to count as a plasmon. The lowest zero that is sharp, or has little loss, is the plasmon at 20.53 eV.", "For light polarised along c, the ε₂ of the transitions between bands is already over 1 at 0.3 eV, the lowest energy that is looked at, so no onset is given. A clear window, in which it stays under 1 just above the plasmon, is looked for only where the plasmon lies under 5 eV.", "At 633 nm, by axis, ε is 1.9 + 24i across c and −2.6 + 25i along c. Depending on the polarisation, it reflects 55% across c and 59% along c, a contrast of 4 points.", "The absorption of a small sphere of it in water has no strong, clear peak between 0.5 and 5 eV, but rises to 49 μm² per μm³ by 5 eV. The sphere's plasmon needs ε₁ near −3.5 and a small ε₂.", "From 1.19 eV to 2.77 eV, ε₁ is negative for one polarisation and positive for another, and that is the widest of several such stretches. But to count as hyperbolic it has to be larger in size than ε₂ in both, and no such range is 0.05 eV wide. Within that stretch it comes nearest at 1.53 eV, where ε is 5.1 + 26i across c and −5.4 + 27i along c."]}, "run_times": {"this_property": ["r²SCAN single point with independent-particle optics (16 atoms, 245 k-points, 208 bands, k·p interpolation between the k-points): 2.1 min on 4 vCPUs (AMD EPYC)."]}}